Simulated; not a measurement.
{"formula": "RhAg2Zn3", "space_group": "Cmmm", "property": "Bader charges", "method": {"name": "r²SCAN, with Bader's analysis of the density", "program": "our DFT code", "known_error": "In our tests on over 100 crystals, our DFT code's and VASP's mean charges of an element differed by 0.01 e in the median, and by about 0.3 e at most, in perchlorates, where our DFT code's match a calculation with all the electrons."}, "notes": ["A Bader charge is not an oxidation state: in a salt it's usually smaller, and in an alloy it also counts how the atoms share the space.", "Our own script averages the atoms' charges, and gives any maximum of the density on a bond between two like atoms of a non-metal or metalloid to those atoms.", "Electrons between the atoms, as in an electride, count as an atom's unless the density has a maximum there."], "values": {"mean_charges_e": {"Rh": -0.59, "Ag": -0.23, "Zn": 0.35}, "mean_basin_volumes_Å3": {"Rh": 17.1, "Ag": 17.3, "Zn": 12.3}}, "structure": {"cell": {"a": 4.093, "b": 12.304, "c": 7.047}, "sites": [["Rh", "4i", 0, 0.3378, 0], ["Ag", "2a", 0, 0, 0], ["Ag", "2d", 0, 0, 0.5], ["Ag", "4j", 0, 0.3353, 0.5], ["Zn", "4l", 0, 0.5, 0.2389], ["Zn", "8n", 0, 0.1736, 0.2299]], "relaxed_in": "r²SCAN", "starting_structure": "a calculated one from the Alexandria database"}, "ground_state": {"method": "r²SCAN", "program": "our DFT code", "energy_above_hull_meV_per_atom": 67, "magnetic_order": "none"}, "run_times": {"this_property": ["Our DFT code, r²SCAN single point with Bader charges (12 atoms, 480 k-points): 1.7 min on 4 vCPUs (Intel Xeon)."]}}